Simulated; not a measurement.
{"formula": "TaSe2", "space_group": "R3m", "property": "vacancy", "of": {"defect": "Se vacancy", "charge": 0}, "method": {"name": "r²SCAN+rVV10 supercell, relaxed in a fixed cell", "program": "dft", "known_error": "In 25 pure metals the vacancy's energy was 0.3 eV from the measured one on average and up to 1.1 eV off; no alloy or metallic compound was checked, and of magnetic compounds only two oxides, whose O vacancies were 0.3 and 0.9 eV too high."}, "notes": ["An element's sites are numbered in the order in which the structure lists them.", "The values leave out spin–orbit coupling."], "caution": "The crystal's structure or ground state is in some doubt; see the notes after the results.", "values": {"formation_energy_with_its_atom_put_in_its_element_eV": null, "element_as": null, "change_of_net_moment_muB": null}, "structure": {"cell": {"a": 3.469, "c": 38.142}, "sites": [["Ta", "3a", 0, 0, 0], ["Ta", "3a", 0, 0, 0.1662], ["Se", "3a", 0, 0, 0.2903], ["Se", "3a", 0, 0, 0.4561], ["Se", "3a", 0, 0, 0.543], ["Se", "3a", 0, 0, 0.7097]], "relaxed_in": "r²SCAN+rVV10", "starting_structure": "a calculated one from the Materials Project"}, "ground_state": {"method": "r²SCAN+rVV10", "program": "dft", "energy_above_hull_meV_per_atom": 9, "magnetic_order": "ferromagnetic", "kind_of_order_is_decided_in_this_method": false}, "notes_on_the_results": {"notes": ["Its energy isn't settled. It changes the moments of atoms over 5.0 Å away by up to 0.3 μB, so the supercell has left the crystal's magnetic state. In a supercell of 54 atoms that repeats every 10.4 Å, the calculation gave 2.44 eV for the vacancy on Se2, against trigonal Se (space group P3_121). The vacancy is set against the supercell relaxed without it, which lies 0.18 eV under the undistorted crystal. The cell's net moment changed by −5.49 μB. A lone vacancy's energy in this crystal may be very different, so nothing here counts as a value. A learned potential (PET-OMat) gave DFT its first guess.", "The remaining notes are on the crystal's structure and ground state.", "The crystal lies 9 meV per atom above another structure of this formula, a measured one (COD 2310532) in space group P6_3/mmc.", "The magnetic order is undecided, since a rougher run with opposed spins, which are slight within the atomic spheres, ended near or below parallel spins and wasn't followed up. DFT often gives a metal weak moments that the real one lacks, so this one's may not be real.", "The ground state leaves out spin–orbit coupling, which is strong on Ta, and can change or remove the moments, and with them the order and any gap."]}, "run_times": {"this_property": ["The learned potential PET-OMat, relaxations of a supercell with a vacancy (53 atoms, 4 defect positions): 60 s on 16 vCPUs (AMD EPYC).", "r²SCAN+rVV10 relaxation in a fixed cell, 13 runs (18 k-points, spin-polarised): from 4.2 min (53 atoms, 9 steps) to 15 min (53 atoms, 16 steps) on 16 vCPUs, summing to 2.2 h.", "r²SCAN+rVV10 single point, 12 runs: from 50 s (53 atoms, 18 k-points) to 18 min (53 atoms, 144 k-points, spin-polarised) on 16 vCPUs (Intel Xeon), summing to 82 min.", "r²SCAN+rVV10 single point (6 atoms, 162 k-points, spin-polarised): 39 s on 4 vCPUs (Intel Xeon).", "Together these used 58 vCPU-hours.", "Its runs, timed or not, include those on the perfect crystal, but not any shared ones behind its element's energy."]}}